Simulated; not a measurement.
{"material": "amorphous SiO₂/largely crystalline HfO₂ with an oxide layer of Bi, at 3.6×10¹⁴ cations/cm²", "family": "thinner and thicker dipole layers between amorphous silica and largely crystalline hafnia", "design": {"dopant": "Bi", "codopant": null, "share": 50, "cations": 4}, "added_cations_1e14_per_cm2": {"Bi": 3.63}, "method": "Learned potentials made this structure. NEP89 quenched the two films, and PET-MAD relaxed them, and then, with every mass set to 25 u, melted the middle of the stack at 5000 K, held it at 3200 K for 4.5 ps, cooled it to 1400 K in 9 ps and then to 100 K, and relaxed it. r²SCAN at 500 eV (PAW, Γ point, dipole correction) then relaxed it for up to 12 steps, towards 0.12 eV/Å. Atoms tagged 0 stayed where the potentials put them, and those tagged 2 moved as one body. The undoped stacks' and crystalline oxides' values were calculated beforehand in the DFT code, with the same PAW files. A threshold shift is the vacuum step of a blank, which is the same stack with a layer of HfO₂, less this stack's. The blank's layer has as many cations as this one. What HSE06 adds to the blank is taken from a blank with eight. No cell was tested for whether bonds still join the silica to the hafnia.", "check_against_measurements": "At this dose the method failed its check. With La, Al and Y, mean shifts from the blank were 0.165 V off, where predicting no shift gives 0.166, though the three came out in the measured order. From the stack with no layer, which wasn't the check's zero, they were 0.05 V off. The measured values were interpolated or scaled from other doses, and the other elements and quantities are unchecked at this one. No measured shift was compared for Bi.", "limits": "There is no silicon channel, gate metal or fixed charge, and the layer was put at the interface by hand. The potentials have no explicit long-range electrostatics. PET-MAD's energies favour large dipoles more than r²SCAN's do, so it probably exaggerates differences between layers. The slab's free faces can set its gap. The melt's height is fixed by an assumed volume for each oxide, which the added thickness mostly repeats.", "note": "This is one small glass. Its step scatters from glass to glass by 0.6 to 1.2 V, depending on the layer, so only the mean of many is a prediction. A state's shares are as the DFT code divides it among the atoms, and another division would give other shares.", "zero_of_the_shifts": "The blank only adds HfO₂ to HfO₂, which should shift nothing, yet its vacuum step lies 0.21 ± 0.05 V from that of the stack with no layer, for an unknown cause. So the zero of these shifts is unsure by about that much, and those from the blank were mostly more negative than the measured ones.", "threshold_shift_of_all_cells_V": {"mean": -0.483, "standard_error": 0.069, "cells": 128, "mean_from_the_stack_with_no_layer": -0.269}, "r2SCAN": {"vacuum_step_hafnia_less_silica_eV": -0.893, "slab_gap_eV": 3.658, "highest_filled_state_shares": {"O": 0.95, "Si": 0.0, "Hf": 0.03, "Bi": 0.02}, "lowest_empty_state_shares": {"O": 0.42, "Si": 0.0, "Hf": 0.14, "Bi": 0.43}, "threshold_shift_V": -0.554, "largest_force_left_eV_per_angstrom": 0.059, "dopants": {"Bi": {"effective_coordination_number": 3.77, "oxygen_bond_angstrom": 2.2, "share_of_its_oxygens_on_Si": 0.2, "share_of_its_oxygens_on_Hf": 0.8}}, "Si_O_Si_bridges": 42, "oxygens_on_one_Si": 11, "O_O_bonds": 0}, "structure_from_the_learned_potentials": {"cell_angstrom": [10.5, 10.5, 28.0], "elements": "O Si O O O O Si O O O Si O O Si O O Si Si Si O O Si O O O Si Si O Si O O O Si O O Si Si O O Si O Si O Si O O O O Si Si O O Si O O Si O O Si O O O O O O O Si O O O Si O O O Hf O O O O O Hf O O Hf O O Hf O O O Hf O O O Hf O O O Hf O Hf O O O O O O O O O O O Hf O O Hf Hf Hf O O Hf O O Hf Hf Hf Hf Hf Hf Hf O O O Hf Hf Hf O O O O O O Hf O O O Bi O Bi O O O Bi Bi", "tags": "0100100010110011011101001011001101001001100010000001001000010111011011111122122211121122122121122121112221121222221121222221212221111111211112121111111111", "positions_angstrom": [[7.891, 5.193, 6.339], [9.316, 1.726, 10.329], [6.822, 0.282, 8.068], [1.609, 0.13, 8.019], [1.772, 1.644, 10.316], [0.536, 1.276, 5.897], [8.693, 3.921, 7.003], [8.406, 7.182, 8.04], [3.316, 6.687, 10.161], [0.491, 7.145, 7.932], [9.038, 4.589, 10.159], [7.799, 1.891, 9.85], [2.058, 3.404, 5.389], [9.74, 7.282, 8.978], [9.844, 6.006, 10.036], [4.796, 10.223, 9.763], [4.563, 2.6, 8.277], [2.999, 7.788, 11.304], [5.461, 5.446, 14.748], [7.806, 4.77, 11.209], [5.439, 8.671, 7.772], [8.516, 9.39, 10.858], [3.94, 5.146, 5.25], [1.858, 6.798, 5.659], [2.127, 7.219, 12.503], [4.308, 0.776, 5.948], [7.326, 4.265, 12.692], [4.373, 8.593, 11.862], [6.03, 9.64, 8.922], [7.02, 7.79, 5.866], [6.946, 8.342, 14.798], [1.486, 2.724, 17.923], [7.302, 1.797, 8.334], [9.641, 8.564, 9.993], [4.41, 7.724, 5.504], [0.564, 7.515, 6.336], [8.256, 8.346, 13.774], [9.622, 7.086, 5.708], [4.414, 2.258, 5.2], [3.11, 2.196, 11.057], [7.162, 9.19, 9.969], [1.221, 1.483, 8.821], [6.127, 2.892, 8.375], [3.434, 6.524, 5.986], [6.191, 5.281, 13.3], [3.928, 3.719, 7.323], [5.436, 10.142, 5.591], [4.317, 1.161, 7.54], [8.194, 6.815, 6.459], [3.628, 3.622, 5.734], [8.135, 2.38, 7.05], [4.469, 6.754, 14.77], [0.884, 2.815, 6.318], [3.536, 6.479, 7.596], [10.126, 1.337, 8.994], [1.424, 10.497, 6.397], [8.848, 4.271, 8.563], [2.868, 0.084, 5.661], [5.616, 8.594, 6.155], [9.797, 3.222, 10.8], [0.703, 9.109, 6.078], [8.572, 4.065, 13.758], [2.78, 3.238, 12.232], [3.701, 0.846, 11.804], [10.112, 3.799, 6.229], [3.993, 2.708, 9.802], [4.323, 6.298, 8.965], [1.507, 2.741, 7.834], [5.74, 5.81, 9.157], [7.956, 8.97, 12.309], [3.877, 9.936, 11.038], [2.448, 9.198, 10.637], [1.044, 7.885, 15.534], [5.52, 8.372, 17.256], [10.186, 0.573, 21.271], [8.439, 9.957, 20.984], [4.763, 0.234, 16.836], [6.687, 9.635, 22.796], [8.438, 7.233, 20.792], [8.434, 1.983, 20.784], [5.101, 2.124, 15.943], [3.073, 5.09, 19.164], [9.347, 9.308, 14.498], [4.936, 8.487, 22.373], [10.302, 5.639, 19.145], [8.734, 6.854, 13.485], [1.435, 8.489, 22.376], [1.435, 4.71, 20.986], [6.535, 0.323, 19.119], [4.936, 9.958, 20.981], [8.435, 3.234, 22.37], [9.688, 4.31, 16.666], [8.436, 4.708, 20.984], [7.007, 2.521, 15.835], [7.209, 7.191, 17.1], [3.187, 1.942, 22.74], [3.19, 7.193, 22.749], [3.354, 1.699, 14.854], [6.686, 5.822, 21.275], [3.258, 0.744, 19.142], [9.919, 8.943, 16.397], [8.191, 9.116, 17.576], [4.934, 4.71, 20.985], [6.683, 7.194, 22.744], [6.685, 1.942, 22.738], [3.033, 8.734, 18.681], [9.358, 0.678, 16.566], [4.932, 7.234, 20.789], [2.022, 5.301, 14.698], [4.934, 1.984, 20.784], [10.182, 1.941, 22.743], [1.435, 9.959, 20.983], [3.185, 0.573, 21.269], [1.432, 7.236, 20.794], [3.38, 9.183, 14.68], [8.424, 0.551, 18.386], [8.437, 8.486, 22.375], [8.81, 4.577, 18.452], [3.184, 9.635, 22.796], [1.432, 1.986, 20.786], [4.934, 3.234, 22.37], [10.188, 9.633, 22.8], [10.183, 7.191, 22.752], [1.549, 10.159, 18.543], [10.185, 5.824, 21.278], [10.464, 2.425, 16.73], [1.434, 3.236, 22.372], [6.688, 0.571, 21.268], [3.184, 5.824, 21.277], [5.272, 9.311, 15.353], [10.259, 0.438, 19.177], [0.398, 8.552, 18.22], [8.83, 2.582, 18.245], [2.615, 3.508, 14.193], [4.804, 9.791, 18.594], [3.099, 3.091, 18.953], [6.685, 4.382, 22.798], [7.292, 5.847, 18.594], [6.506, 5.713, 15.943], [4.446, 2.917, 17.624], [5.917, 0.497, 14.55], [10.185, 4.382, 22.8], [2.53, 7.208, 14.438], [3.184, 4.382, 22.8], [6.712, 2.747, 12.692], [9.219, 0.365, 11.235], [1.621, 6.747, 18.411], [9.076, 7.025, 16.364], [9.824, 5.566, 14.728], [1.34, 0.09, 16.59], [4.548, 4.033, 14.935], [0.878, 2.639, 14.923], [7.782, 1.606, 14.111], [1.869, 0.227, 14.544]]}, "structure_after_r2SCAN": {"cell_angstrom": [10.5, 10.5, 28.0], "elements": "O Si O O O O Si O O O Si O O Si O O Si Si Si O O Si O O O Si Si O Si O O O Si O O Si Si O O Si O Si O Si O O O O Si Si O O Si O O Si O O Si O O O O O O O Si O O O Si O O O Hf O O O O O Hf O O Hf O O Hf O O O Hf O O O Hf O O O Hf O Hf O O O O O O O O O O O Hf O O Hf Hf Hf O O Hf O O Hf Hf Hf Hf Hf Hf Hf O O O Hf Hf Hf O O O O O O Hf O O O Bi O Bi O O O Bi Bi", "tags": "0100100010110011011101001011001101001001100010000001001000010111011011111122122211121122122121122121112221121222221121222221212221111111211112121111111111", "positions_angstrom": [[7.891, 5.193, 6.339], [9.322, 1.719, 10.311], [6.822, 0.282, 8.068], [1.609, 0.13, 8.019], [1.782, 1.624, 10.317], [0.536, 1.276, 5.897], [8.693, 3.921, 7.003], [8.406, 7.182, 8.04], [3.624, 6.546, 10.15], [0.491, 7.145, 7.932], [9.091, 4.571, 10.138], [7.812, 1.91, 9.839], [2.058, 3.404, 5.389], [9.74, 7.282, 8.978], [9.859, 6.01, 10.033], [4.765, 10.212, 9.718], [4.563, 2.6, 8.277], [3.231, 7.615, 11.288], [5.836, 5.175, 14.805], [7.861, 4.668, 11.178], [5.439, 8.671, 7.772], [8.545, 9.365, 10.845], [3.94, 5.146, 5.25], [1.858, 6.798, 5.659], [2.478, 6.93, 12.502], [4.308, 0.776, 5.948], [7.546, 4.059, 12.662], [4.551, 8.531, 11.794], [6.03, 9.64, 8.922], [7.02, 7.79, 5.866], [7.423, 8.01, 14.769], [2.038, 2.462, 17.736], [7.302, 1.797, 8.334], [9.656, 8.598, 9.928], [4.41, 7.724, 5.504], [0.564, 7.515, 6.336], [8.662, 8.08, 13.675], [9.622, 7.086, 5.708], [4.414, 2.258, 5.2], [3.147, 2.119, 11.045], [7.14, 9.216, 10.021], [1.221, 1.483, 8.821], [6.127, 2.892, 8.375], [3.434, 6.524, 5.986], [6.452, 5.074, 13.308], [3.928, 3.719, 7.323], [5.436, 10.142, 5.591], [4.317, 1.161, 7.54], [8.194, 6.815, 6.459], [3.628, 3.622, 5.734], [8.135, 2.38, 7.05], [4.895, 6.519, 14.868], [0.884, 2.815, 6.318], [3.536, 6.479, 7.596], [10.127, 1.313, 8.981], [1.424, 10.497, 6.397], [8.848, 4.271, 8.563], [2.868, 0.084, 5.661], [5.616, 8.594, 6.155], [9.873, 3.201, 10.752], [0.703, 9.109, 6.078], [8.855, 3.854, 13.645], [2.953, 3.163, 12.239], [3.679, 0.73, 11.778], [10.112, 3.799, 6.229], [4.015, 2.665, 9.802], [4.5, 6.241, 8.84], [1.507, 2.741, 7.834], [5.94, 5.788, 8.831], [8.178, 8.804, 12.3], [3.91, 9.831, 11.006], [2.529, 8.984, 10.662], [1.507, 7.659, 15.428], [6.064, 8.061, 17.161], [10.8, 0.163, 21.112], [9.053, 9.547, 20.825], [5.258, -0.097, 16.722], [7.301, 9.225, 22.636], [9.051, 6.824, 20.632], [9.048, 1.574, 20.625], [5.547, 1.811, 15.865], [3.653, 4.755, 19.015], [9.79, 9.015, 14.372], [5.55, 8.078, 22.214], [10.902, 5.25, 18.98], [9.161, 6.616, 13.286], [2.049, 8.079, 22.217], [2.049, 4.301, 20.827], [7.099, -0.036, 18.977], [5.549, 9.548, 20.822], [9.049, 2.825, 22.211], [10.192, 3.978, 16.485], [9.05, 4.299, 20.825], [7.446, 2.214, 15.746], [7.725, 6.878, 17.012], [3.801, 1.532, 22.581], [3.804, 6.784, 22.59], [3.792, 1.432, 14.782], [7.3, 5.412, 21.116], [3.804, 0.367, 18.996], [10.395, 8.658, 16.275], [8.746, 8.766, 17.523], [5.547, 4.3, 20.826], [7.296, 6.784, 22.584], [7.299, 1.533, 22.579], [3.601, 8.342, 18.513], [9.815, 0.352, 16.448], [5.546, 6.825, 20.63], [2.464, 5.034, 14.8], [5.547, 1.574, 20.625], [10.796, 1.531, 22.584], [2.049, 9.549, 20.824], [3.799, 0.163, 21.11], [2.046, 6.827, 20.635], [3.831, 8.897, 14.6], [8.982, 0.226, 18.302], [9.051, 8.077, 22.216], [9.363, 4.26, 18.291], [3.798, 9.226, 22.637], [2.046, 1.576, 20.627], [5.548, 2.825, 22.211], [10.801, 9.224, 22.64], [10.797, 6.782, 22.593], [2.111, 9.751, 18.405], [10.799, 5.415, 21.119], [10.958, 2.084, 16.63], [2.048, 2.827, 22.213], [7.301, 0.162, 21.109], [3.798, 5.415, 21.118], [5.731, 8.993, 15.26], [10.852, 0.092, 19.017], [0.948, 8.173, 18.061], [9.415, 2.265, 18.15], [3.002, 3.258, 14.211], [5.36, 9.449, 18.477], [3.589, 2.74, 18.861], [7.299, 3.973, 22.639], [7.854, 5.533, 18.509], [6.963, 5.379, 15.924], [4.976, 2.547, 17.587], [6.359, 0.176, 14.421], [10.799, 3.972, 22.641], [2.966, 6.922, 14.415], [3.798, 3.973, 22.641], [6.978, 2.525, 12.659], [9.199, 0.361, 11.22], [2.215, 6.369, 18.239], [9.557, 6.699, 16.179], [10.21, 5.28, 14.532], [1.8, -0.191, 16.483], [4.938, 3.766, 14.976], [1.299, 2.302, 14.793], [8.163, 1.355, 13.978], [2.339, -0.062, 14.438]]}, "run_times": ["melt and quench of 2 cells with the learned potential PET-MAD, 64 runs (154 atoms): 1,754 to 5,091 s each on 4 vCPUs (AMD EPYC, Intel Xeon).", "r²SCAN relaxation, 128 runs (154 atoms): 95 to 1,143 s each on 16 vCPUs (AMD EPYC, Intel Xeon).", "HSE06 single point, 4 runs (154 atoms): 344 to 1,081 s each on 16 vCPUs (AMD EPYC, Intel Xeon)."]}